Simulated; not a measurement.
{"formula": "Ga3AsS3", "space_group": "Cm", "property": "spin–orbit splittings at the band edges", "method": {"name": "r²SCAN with spin–orbit coupling", "program": "dft", "known_error": "In our tests on 11 semiconductors with no atom heavier than tellurium, r²SCAN's split-off energies were typically 5% under the measured ones (in Carrier and Wei, arXiv:cond-mat/0403409), while its gaps are usually too narrow, and its spin splittings have had only one test against measurement (Sakano et al., arXiv:1205.3005)."}, "notes": ["The bands, and so the gap, were made self-consistent with spin–orbit coupling, with no atom moved.", "Coordinates of k are in the reciprocal axes of the conventional cell.", "The remaining notes are on the crystal's structure and ground state.", "The gap in r²SCAN is typically 20 to 30% too narrow, by our tests."], "structure": {"cell": {"a": 12.757, "b": 3.783, "c": 6.638, "beta": 99.28}, "sites": [["Ga", "2a", 0, 0, 0], ["Ga", "2a", 0.2238, 0, 0.7624], ["Ga", "2a", 0.4926, 0, 0.4969], ["As", "2a", 0.418, 0, 0.8096], ["S", "2a", 0.1756, 0, 0.0666], ["S", "2a", 0.6749, 0, 0.5527], ["S", "2a", 0.9311, 0, 0.3077]], "relaxed_in": "r²SCAN", "starting_structure": "a calculated one, made by putting other elements into a structure from the Materials Project or the Crystallography Open Database and relaxing it with the learned potential PET-OMat"}, "values": {"r²SCAN_gap_without_the_coupling_eV": 1.22, "r²SCAN_gap_with_the_coupling_eV": 1.21, "valence_top_at": "zone-boundary point k = (1, 0, 0)", "conduction_bottom_at": "Γ", "valence_spin_splitting_meV": 0, "valence_spin_splitting_coefficient_α_eV_Å": 0.13, "conduction_spin_splitting_meV": 0, "conduction_spin_splitting_coefficient_α_eV_Å": 0.05}, "ground_state": {"method": "r²SCAN", "program": "dft", "energy_above_hull_meV_per_atom": 22, "magnetic_order": "none"}, "notes_on_the_results": {"notes": ["Without the coupling, neither edge is a threefold level that lies clear of the other bands, so no split-off energy is given.", "Spins at the valence edge: the band's two branches lie within 1 meV of each other. Near the zone-boundary point k = (1, 0, 0) they part by 2αk, with a linear coefficient α of 0.13 eV Å along [0 1 0] and next to nothing across it. The spins keep mostly to one axis, along [1 0 −1]. Their component along it makes up 100% of their squared length, with each direction of k weighted by its splitting squared. Rashba's pattern makes up 54% of the spins' squared length, with the same weights.", "Spins at the conduction edge: the band's two branches lie within 1 meV of each other. Near Γ they part by 2αk, with a linear coefficient α of 0.05 eV Å along [0 1 0], under 0.05 along [2 0 1], and next to nothing at right angles to both. The spins keep mostly to one axis, along [3 0 1]. Their component along it makes up 91% of their squared length, with each direction of k weighted by its splitting squared. Rashba's pattern makes up 79% of the spins' squared length, with the same weights."]}, "run_times": {"this_property": ["r²SCAN+SOC single point with band energies (7 atoms, 72 k-points, with a search for the band edges over many further k-points): 10 s on 16 vCPUs (AMD EPYC)."]}}